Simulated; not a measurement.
{"material": "amorphous SiO₂/largely crystalline HfO₂ with an oxide layer of 50% Ce and 50% W", "family": "dipole layers between amorphous silica and largely crystalline hafnia", "design": {"dopant": "Ce", "codopant": "W", "share": 50}, "added_cations_1e14_per_cm2": {"Ce": 3.63, "W": 3.63}, "method": "Learned potentials made this structure. NEP89 quenched the two films, and PET-MAD relaxed them, and then, with every mass set to 25 u, melted the middle of the stack at 5000 K, held it at 3200 K for 4.5 ps, cooled it to 1400 K in 9 ps and then to 100 K, and relaxed it. r²SCAN at 500 eV (PAW, Γ point, dipole correction) then relaxed it for up to 12 steps, towards 0.12 eV/Å. Atoms tagged 0 stayed where the potentials put them, and those tagged 2 moved as one body. The undoped stacks' and crystalline oxides' values were calculated beforehand in the DFT code, with the same PAW files. A threshold shift is the vacuum step of a blank, which is the same stack with a layer of HfO₂, less this stack's.", "check_against_measurements": "This method missed its check: for six elements, differences between mean shifts were 0.32 V off, where 0.25 was allowed and predicting no change gives 0.44. That supports a large change's direction, and not its size. The other quantities are unchecked. No measured shift was compared for Ce. No measured shift was compared for W.", "limits": "There is no silicon channel, gate metal or fixed charge, and the layer was put at the interface by hand. The potentials have no explicit long-range electrostatics. PET-MAD's energies favour large dipoles more than r²SCAN's do, so it probably exaggerates differences between layers. The slab's free faces can set its gap. The melt's height is fixed by an assumed volume for each oxide, which the added thickness mostly repeats.", "note": "This is one small glass. Its step scatters from glass to glass by 0.6 to 1.2 V, depending on the layer, so only the mean of many is a prediction. A state's shares are as the DFT code divides it among the atoms, and another division would give other shares.", "zero_of_the_shifts": "The blank only adds HfO₂ to HfO₂, which should shift nothing, yet its vacuum step lies 0.26 ± 0.05 V from that of the stack with no layer, for an unknown cause. So the zero of these shifts is unsure by about that much, and those from the blank were mostly more negative than the measured ones.", "threshold_shift_of_all_cells_V": {"mean": -0.465, "standard_error": 0.059, "cells": 124, "mean_from_the_stack_with_no_layer": -0.196}, "r2SCAN": {"vacuum_step_hafnia_less_silica_eV": -0.816, "slab_gap_eV": 0.498, "highest_filled_state_shares": {"Si": 0.0, "O": 0.96, "Hf": 0.04, "Ce": 0.0, "W": 0.0}, "lowest_empty_state_shares": {"Si": 0.0, "O": 0.04, "Hf": 0.0, "Ce": 0.96, "W": 0.0}, "threshold_shift_V": -0.588, "largest_force_left_eV_per_angstrom": 0.74, "dopants": {"Ce": {"effective_coordination_number": 4.89, "oxygen_bond_angstrom": 2.228, "share_of_its_oxygens_on_Si": 0.29, "share_of_its_oxygens_on_Hf": 0.62}, "W": {"effective_coordination_number": 4.95, "oxygen_bond_angstrom": 1.86, "share_of_its_oxygens_on_Si": 0.2, "share_of_its_oxygens_on_Hf": 0.5}}, "Si_O_Si_bridges": 40, "oxygens_on_one_Si": 15, "O_O_bonds": 0}, "structure_from_the_learned_potentials": {"cell_angstrom": [10.5, 10.5, 30.0], "elements": "Si O Si O O Si Si O Si O O O O Si O Si O O O O Si O Si O O Si Si Si O O O O Si O O Si O O O Si O O O Si O Si O O O O O O O Si Si O O O O O O O Si Si Si O Si O O Si O O O Hf O O O Hf Hf O Hf O O O O O O O O O O Hf O O O Hf O O O Hf O O O O O Hf O O O Hf O Hf O Hf Hf O Hf O O O O O Hf Hf O Hf Hf O O O Hf O Hf Hf O O Hf O O O Hf O Hf Hf O O O O O O O O Ce Ce O W O O O O W O Ce O O O O W Ce W O O", "tags": "0000110001101111111110100001111010101101010011010100110011100000000011001221112122121221222111111121221122212212212212111222111122122112212221111111111111111111111111111111", "positions_angstrom": [[4.75, 7.036, 8.691], [2.42, 5.132, 5.945], [0.911, 1.338, 6.21], [9.968, 1.146, 5.441], [2.874, 5.903, 16.08], [7.588, 6.576, 7.904], [4.015, 5.354, 6.322], [6.361, 6.863, 8.901], [9.177, 10.267, 5.874], [10.264, 8.397, 9.783], [2.985, 3.175, 15.745], [8.077, 5.046, 8.043], [10.301, 7.334, 13.071], [2.518, 3.114, 11.743], [8.747, 6.188, 11.323], [9.919, 9.645, 10.773], [2.222, 4.204, 10.596], [8.695, 8.924, 11.606], [4.847, 0.45, 9.703], [2.254, 8.611, 9.425], [1.215, 4.622, 9.429], [4.184, 5.686, 7.931], [1.387, 7.038, 13.188], [8.884, 2.545, 8.156], [4.571, 6.675, 5.534], [6.017, 2.934, 6.298], [1.333, 4.062, 6.538], [2.021, 7.27, 15.871], [0.513, 10.031, 11.919], [5.674, 2.13, 11.593], [3.609, 3.75, 12.714], [9.097, 10.41, 7.514], [8.8, 2.708, 13.5], [2.568, 8.235, 5.554], [1.253, 2.548, 12.597], [8.727, 3.839, 7.182], [2.085, 7.99, 14.375], [7.704, 3.794, 10.728], [7.56, 3.459, 6.093], [8.821, 7.464, 12.369], [10.188, 4.301, 6.545], [3.55, 1.017, 13.414], [1.618, 2.688, 5.704], [0.97, 7.788, 8.906], [1.188, 6.208, 9.109], [9.055, 4.595, 11.191], [4.386, 8.223, 7.63], [9.388, 4.012, 12.686], [6.209, 0.022, 7.549], [9.725, 0.537, 9.915], [0.701, 8.116, 7.372], [10.209, 9.089, 5.353], [10.219, 4.31, 10.059], [3.035, 8.183, 10.763], [6.171, 10.5, 5.919], [0.667, 1.459, 7.809], [8.152, 7.572, 6.914], [2.114, 7.362, 11.781], [4.238, 7.25, 10.2], [5.818, 1.536, 5.458], [7.659, 10.104, 5.344], [1.819, 3.884, 8.06], [4.148, 8.184, 6.008], [5.887, 1.155, 8.659], [1.2, 8.951, 6.068], [4.926, 4.071, 5.905], [9.696, 1.158, 8.4], [5.078, 9.391, 5.418], [7.624, 7.446, 13.46], [7.213, 2.281, 11.066], [1.77, 10.483, 6.079], [5.759, 2.565, 7.868], [1.414, 7.916, 20.974], [4.289, 2.573, 24.232], [0.289, 9.577, 22.644], [9.196, 5.953, 19.278], [1.182, 4.398, 20.958], [5.594, 9.514, 20.491], [6.955, 7.823, 23.129], [1.794, 5.56, 13.642], [4.292, 6.072, 24.231], [3.146, 0.824, 24.654], [4.264, 0.63, 20.779], [5.588, 7.822, 24.602], [3.55, 0.687, 18.149], [0.291, 6.075, 22.643], [5.54, 9.576, 22.645], [4.951, 0.276, 15.741], [0.336, 4.323, 24.598], [8.065, 2.573, 22.84], [8.068, 6.074, 22.838], [7.94, 7.609, 19.451], [1.666, 2.471, 18.87], [9.033, 9.374, 18.965], [1.122, 5.959, 18.59], [4.882, 7.517, 18.158], [5.292, 4.241, 17.079], [5.233, 2.844, 14.776], [8.396, 4.324, 24.651], [0.356, 6.302, 20.53], [5.537, 2.575, 22.645], [3.147, 7.824, 24.653], [6.429, 8.89, 18.672], [4.103, 3.118, 19.591], [0.286, 2.572, 22.641], [9.541, 2.572, 24.228], [3.145, 4.324, 24.656], [0.108, 9.743, 16.41], [5.587, 4.322, 24.601], [9.544, 9.573, 24.232], [3.993, 5.696, 18.802], [9.54, 6.072, 24.229], [0.339, 0.825, 24.601], [9.846, 5.923, 17.348], [1.704, 4.324, 23.128], [2.817, 9.574, 22.842], [10.442, 9.584, 20.554], [5.54, 6.073, 22.644], [2.769, 8.279, 16.938], [9.431, 7.844, 20.864], [7.813, 3.201, 14.693], [8.398, 0.826, 24.656], [4.291, 9.574, 24.23], [6.954, 0.824, 23.13], [1.122, 9.962, 18.984], [6.414, 4.466, 15.523], [3.451, 4.699, 14.409], [6.897, 4.005, 20.811], [2.814, 2.574, 22.843], [2.818, 6.073, 22.842], [5.776, 4.419, 19.074], [5.587, 0.825, 24.603], [1.704, 0.823, 23.126], [0.397, 2.565, 20.494], [6.444, 6.286, 18.794], [8.066, 9.574, 22.848], [1.706, 7.824, 23.127], [6.841, 0.662, 20.896], [8.397, 7.821, 24.655], [0.338, 7.825, 24.6], [6.953, 4.324, 23.127], [9.576, 0.994, 20.749], [2.023, 10.058, 17.32], [7.781, 2.284, 20.235], [5.676, 10.214, 12.662], [3.102, 1.744, 11.08], [8.553, 0.789, 17.438], [8.124, 4.916, 16.658], [5.242, 5.599, 14.432], [3.527, 9.521, 11.488], [7.858, 9.548, 15.599], [8.141, 1.775, 12.313], [1.033, 0.723, 13.572], [2.509, 4.461, 17.882], [8.631, 7.667, 17.3], [3.228, 1.54, 19.697], [9.432, 3.095, 19.264], [0.473, 7.004, 16.127], [2.238, 0.75, 15.642], [7.149, 1.392, 9.709], [3.973, 1.567, 15.091], [5.446, 7.822, 16.184], [6.153, 8.625, 14.514], [9.832, 1.792, 14.37], [1.788, 1.071, 20.946], [6.756, 7.966, 21.048], [4.078, 8.605, 19.559], [8.942, 9.538, 17.038], [8.982, 2.836, 16.978], [4.546, 0.61, 11.569], [6.962, 2.797, 18.5], [0.179, 4.081, 16.912]]}, "structure_after_r2SCAN": {"cell_angstrom": [10.5, 10.5, 30.0], "elements": "Si O Si O O Si Si O Si O O O O Si O Si O O O O Si O Si O O Si Si Si O O O O Si O O Si O O O Si O O O Si O Si O O O O O O O Si Si O O O O O O O Si Si Si O Si O O Si O O O Hf O O O Hf Hf O Hf O O O O O O O O O O Hf O O O Hf O O O Hf O O O O O Hf O O O Hf O Hf O Hf Hf O Hf O O O O O Hf Hf O Hf Hf O O O Hf O Hf Hf O O Hf O O O Hf O Hf Hf O O O O O O O O Ce Ce O W O O O O W O Ce O O O O W Ce W O O", "tags": "0000110001101111111110100001111010101101010011010100110011100000000011001221112122121221222111111121221122212212212212111222111122122112212221111111111111111111111111111111", "positions_angstrom": [[4.75, 7.036, 8.691], [2.42, 5.132, 5.945], [0.911, 1.338, 6.21], [9.968, 1.146, 5.441], [2.685, 6.56, 15.72], [7.613, 6.584, 7.936], [4.015, 5.354, 6.322], [6.361, 6.863, 8.901], [9.177, 10.267, 5.874], [10.28, 8.394, 9.826], [3.088, 3.824, 15.767], [8.077, 5.046, 8.043], [10.223, 7.311, 12.78], [2.277, 3.143, 11.794], [8.668, 6.208, 10.95], [9.799, 9.63, 10.78], [2.086, 4.319, 10.704], [8.493, 8.85, 11.508], [4.74, 0.596, 9.649], [2.254, 8.734, 9.25], [1.229, 4.651, 9.388], [4.184, 5.686, 7.931], [1.313, 7.303, 12.872], [8.884, 2.545, 8.156], [4.571, 6.675, 5.534], [6.017, 2.934, 6.298], [1.333, 4.062, 6.538], [1.841, 7.928, 15.463], [0.263, 10.0, 12.037], [5.677, 2.264, 11.539], [3.091, 3.673, 13.077], [9.097, 10.41, 7.514], [8.866, 2.974, 13.299], [2.568, 8.235, 5.554], [1.002, 2.302, 12.309], [8.727, 3.839, 7.182], [1.903, 8.476, 13.906], [7.671, 3.801, 10.569], [7.56, 3.459, 6.093], [8.754, 7.334, 12.13], [10.188, 4.301, 6.545], [3.765, 1.133, 13.314], [1.618, 2.688, 5.704], [0.97, 7.788, 8.906], [1.252, 6.23, 9.079], [9.031, 4.624, 10.898], [4.386, 8.223, 7.63], [9.506, 4.171, 12.384], [6.209, 0.022, 7.549], [9.691, 0.521, 9.912], [0.701, 8.116, 7.372], [10.209, 9.089, 5.353], [10.18, 4.313, 9.792], [3.04, 8.388, 10.598], [6.171, 10.5, 5.919], [0.667, 1.459, 7.809], [8.202, 7.594, 6.978], [1.998, 7.55, 11.458], [4.259, 7.407, 10.178], [5.818, 1.536, 5.458], [7.659, 10.104, 5.344], [1.819, 3.884, 8.06], [4.148, 8.184, 6.008], [5.887, 1.155, 8.659], [1.2, 8.951, 6.068], [4.926, 4.071, 5.905], [9.696, 1.158, 8.4], [5.078, 9.391, 5.418], [7.659, 7.059, 13.307], [7.211, 2.308, 11.002], [1.77, 10.483, 6.079], [5.759, 2.565, 7.868], [1.104, 8.876, 20.457], [3.955, 3.527, 23.72], [-0.046, 10.531, 22.131], [8.899, 6.853, 18.821], [0.853, 5.338, 20.407], [5.256, 10.501, 19.933], [6.621, 8.777, 22.617], [1.839, 5.907, 13.39], [3.957, 7.026, 23.718], [2.812, 1.778, 24.141], [3.9, 1.533, 20.427], [5.254, 8.776, 24.089], [3.384, 1.858, 17.827], [-0.043, 7.029, 22.131], [5.205, 10.53, 22.133], [5.041, 1.548, 15.719], [0.002, 5.277, 24.086], [7.731, 3.527, 22.328], [7.733, 7.027, 22.326], [7.656, 8.556, 18.951], [1.407, 3.413, 18.509], [8.93, 10.153, 18.329], [0.847, 7.008, 18.161], [4.701, 8.417, 17.504], [5.413, 5.42, 16.278], [5.156, 3.772, 14.247], [8.061, 5.277, 24.139], [0.01, 7.267, 20.068], [5.202, 3.528, 22.132], [2.813, 8.778, 24.14], [6.146, 9.793, 18.178], [3.89, 4.148, 19.178], [-0.048, 3.526, 22.128], [9.206, 3.526, 23.716], [2.81, 5.278, 24.144], [0.145, 10.439, 15.959], [5.252, 5.276, 24.089], [9.209, 10.526, 23.719], [3.839, 6.613, 18.223], [9.206, 7.026, 23.716], [0.005, 1.778, 24.088], [9.572, 6.754, 16.907], [1.37, 5.277, 22.615], [2.483, 10.528, 22.329], [10.174, 10.521, 20.031], [5.205, 7.027, 22.132], [2.688, 8.926, 16.407], [9.09, 8.814, 20.4], [7.801, 3.702, 14.296], [8.063, 1.779, 24.144], [3.957, 10.528, 23.718], [6.62, 1.777, 22.618], [0.924, 10.925, 18.504], [6.536, 5.311, 14.686], [3.488, 5.304, 14.314], [6.604, 4.926, 20.166], [2.48, 3.528, 22.33], [2.484, 7.026, 22.329], [5.575, 5.346, 18.369], [5.253, 1.779, 24.09], [1.369, 1.777, 22.614], [0.052, 3.474, 20.04], [6.256, 7.208, 18.225], [7.732, 10.528, 22.335], [1.372, 8.777, 22.615], [6.485, 1.553, 20.305], [8.063, 8.774, 24.143], [0.004, 8.779, 24.087], [6.619, 5.277, 22.615], [9.225, 1.894, 20.204], [2.246, 10.711, 17.197], [7.439, 3.19, 19.659], [5.834, 10.27, 12.33], [3.131, 1.996, 11.011], [8.29, 1.439, 16.702], [8.086, 5.616, 16.055], [5.073, 6.473, 13.811], [3.452, 9.695, 11.43], [8.056, 10.041, 14.794], [8.19, 1.906, 12.248], [0.904, 0.732, 13.662], [2.114, 5.39, 17.65], [8.343, 8.452, 16.751], [2.974, 2.592, 19.374], [9.133, 3.96, 18.72], [0.276, 7.726, 15.665], [2.291, 1.338, 15.38], [7.148, 1.326, 9.716], [3.936, 2.408, 14.77], [5.324, 8.732, 15.62], [6.328, 8.812, 13.888], [9.847, 2.233, 14.352], [1.425, 1.998, 20.499], [6.369, 8.934, 20.508], [3.67, 9.858, 18.54], [8.904, 10.263, 16.389], [8.853, 3.554, 16.496], [4.47, 0.79, 11.529], [6.716, 3.614, 17.881], [0.063, 4.934, 16.605]]}, "run_times": ["melt and quench of 2 cells with the learned potential PET-MAD, 64 runs (172 atoms): 3,196 to 5,453 s each on 4 vCPUs (AMD EPYC).", "r²SCAN relaxation, 128 runs (172 atoms): 432 to 8,788 s each on 16 vCPUs (AMD EPYC, Intel Xeon).", "HSE06 single point, 4 runs (172 atoms): 599 to 1,943 s each on 16 vCPUs (AMD EPYC, Intel Xeon)."]}